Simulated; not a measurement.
{"formula": "YSc2N3", "space_group": "Immm", "property": "refractive index and optical absorption", "method": {"name": "r²SCAN by independent particles, moved to HSE06's gap, without excitons, local fields, phonons or spin–orbit coupling", "program": "our DFT code", "known_error": "In our tests on 54 crystals with direct gaps over 1.2 eV, it missed the refractive index measured below the gap by 3% on average, while Abbe numbers were about a quarter too high, and absorption near the edge was often only half the measured."}, "notes": ["Coordinates of k are in the reciprocal axes of the conventional cell."], "caution": "The crystal's structure or ground state is in some doubt; see the notes after the results.", "values": {"refractive_index_at_long_wavelengths": 2.95, "electronic_permittivity": 8.68, "refractive_index_at_589_nm": 3.33, "refractive_index_at_589_nm_by_polarisation": {"along a": 3.25, "along b": 3.44, "along c": 3.31}, "birefringence_at_long_wavelengths": 0.044, "birefringence_at_589_nm": 0.194, "abbe_number": null, "onset_of_direct_absorption_at_1_per_μm_eV": 1.59, "onset_above_band_gap_eV": 0.63, "onset_of_direct_absorption_at_10_per_μm_eV": 1.87, "direct_absorption_at_589_nm_per_μm": 16, "efficiency_of_an_ideal_solar_cell_0.5_μm_thick_by_direct_absorption_percent": 15.3}, "structure": {"cell": {"a": 3.27, "b": 4.663, "c": 9.843}, "sites": [["Y", "2a", 0, 0, 0], ["Sc", "4i", 0, 0, 0.3315], ["N", "2d", 0.5, 0, 0.5], ["N", "4j", 0.5, 0, 0.1762]], "relaxed_in": "r²SCAN", "starting_structure": "a calculated one from the Alexandria database"}, "ground_state": {"method": "r²SCAN", "program": "our DFT code", "energy_above_hull_meV_per_atom": 62, "magnetic_order": "none"}, "repeats": [{"of": "an absorption spectrum", "report": ["Where the record gives no value, any figure that this repeat has for it isn't a value either.", "Optical spectrum by independent particles, in VASP with r²SCAN, on the structure that r²SCAN relaxed in our DFT code, without excitons, local fields, phonons or spin–orbit coupling. It takes from our DFT code what the highest bands add to ε₁. VASP's own direct gap at our DFT code's k-point is 0.94 eV, against 0.93 in our DFT code. VASP's spectrum is moved to the first run's gaps in HSE06, which weren't repeated here. VASP's usual k-meshes left some of the spectrum's values unsettled, so they are all from a denser run.", "It gives: Kane energy of the transition across the least direct gap, 1.44 eV; photon energy at which absorption reaches 1 per μm, 1.67 eV; height of the onset of absorption above the band gap, 0.71 eV; spread of the onset of absorption between polarisations, 0.17 eV; electronic permittivity by independent particles, 8.61; long-wave birefringence by independent particles, 0.043; limiting solar efficiency of a film 500 nm thick, 14.2%.", "What follows moves so much on a coarser k-mesh that VASP's result doesn't count as converged, and so it is set aside: absorption coefficient at 589 nm, 15.32 per μm (13.55 per μm on the coarser); refractive index at 589 nm, 3.40 (3.49 on the coarser); birefringence at 589 nm, 0.199 (0.279 on the coarser)."]}], "notes_on_the_results": {"notes": ["Every transition is moved up by 0.66 eV, which makes the least direct gap 1.59 eV, as in HSE06. The band gap in HSE06 is 0.96 eV, and without phonons nothing is absorbed between the two.", "The transition across r²SCAN's least direct gap, at the zone-boundary point k = (0.5, 0, 0.5), is allowed: its Kane energy 2|p|²/m is 1.44 eV, as a mean over polarisations (2.3 along a, 0.00 along b and 2.1 along c).", "Some polarisation reaches 1 per μm at 1.59 eV, and at 1.79 eV all of them do, a spread of 0.20 eV. By axis, it is first reached at 1.59 eV along a, 1.79 eV along b and 1.59 eV along c.", "Up to 9 eV, the mean ε₂, smoothed, has peaks of 6.5 at 3.7 eV and 8.2 at 6.9 eV.", "Light of 589 nm lies above the direct gap, so the index there is the real part of a complex one, which we haven't tested and which can change fast with the wavelength. The mean index doesn't rise from 656 nm to 486, where it is 3.58 and 3.15, so it has no Abbe number.", "Sunlight (AM1.5G) offers 50.4 mA/cm² above the band gap of 0.96 eV, of which a film 500 nm thick on a mirror, with no reflection at its front, absorbs 25.4 by direct transitions. With only the radiative loss of a perfect absorber with that gap, a film's efficiency would be 15.3%. With so indirect a gap a real film also absorbs with a phonon's help, as silicon does, and could be far more efficient.", "The onsets share the error of HSE06's gap. In our tests on 27 semiconductors to which it gave under 1 eV, HSE06 missed the measured gap by 0.2 eV on average.", "The remaining notes are on the crystal's structure and ground state.", "In r²SCAN, a gap as narrow as this crystal's is often half the real one, or less."]}, "run_times": {"this_property": ["Our DFT code, HSE06 single point with band energies (6 atoms, 243 k-points, bands at 6 k-points): 17 s on 16 vCPUs (AMD EPYC).", "Our DFT code, r²SCAN single point with independent-particle optics, 2 runs (6 atoms, 432 k-points): 12 s (1 k-point for the optics, 24 empty bands) and 1.9 min (33 empty bands) on 4 vCPUs (AMD EPYC).", "Together these used 13 vCPU-minutes."]}}